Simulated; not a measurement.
{"formula": "Y2NbRuSi2", "space_group": "P-4m2", "property": "orbital make-up of the electronic states", "method": {"name": "r²SCAN, with Löwdin's projections of the states", "program": "our DFT code", "known_error": "In our tests on 61 crystals, our DFT code and VASP agreed within 0.05 eV on a centre and 1 point on a share nine times in ten, but another choice of orbitals often changes a share by 10 to 60% of itself, and typically moves a centre by 0.1 eV, or by 0.3 for an early metal's d and 0.7 for a metal's p."}, "notes": ["Our DFT code projects the states on free atoms' orbitals, made orthogonal by Löwdin's method, and our own script averages over energy, so counts and shares are approximate.", "A shell's centre is the mean energy of the middle 80% of its filled states, over all its element's atoms, and its marks are the means around their 10% and 90% points. Its count includes its share of the bonds, so a formally empty shell has one too.", "Energies are from the Fermi level, and states are counted down to −12 eV, or −17 for Y 4d, Nb 4d and Si 3p. A shell may have gaps between its marks, so its centre is a mean and needn't be a level. Weight in a distant band can pull a mark far out, and the centre too.", "Densities of states are of both spins, and are converged to about 5%, except beside narrow peaks and in dips. Those at the Fermi level are averaged over about 0.1 eV, so beside a steep edge they take in its tail.", "The rest of the states lies in shells that aren't named, such as most elements' outer s, or in no orbital, as between the atoms. Most metals' empty p shells aren't projected on, so their neighbours' counts and shares take in part of that weight.", "The d shell of Y is wide enough to take in part of the neighbours' states, so its weight in the filled states and at the Fermi level can be too high.", "The remaining notes are on the crystal's structure and ground state.", "r²SCAN can give a metal moments that are too large, or that the real one lacks, and can choose the wrong order."], "values": {"filled_shells": {"Y 4d": {"electrons_per_atom": 2.1, "centre_eV": -2.0, "lower_mark_eV": -6.1, "upper_mark_eV": -0.4}, "Nb 4d": {"electrons_per_atom": 4.2, "centre_eV": -2.62, "lower_mark_eV": -5.7, "upper_mark_eV": -0.6}, "Ru 4d": {"electrons_per_atom": 7.3, "centre_eV": -2.59, "lower_mark_eV": -4.5, "upper_mark_eV": -0.7}, "Si 3p": {"electrons_per_atom": 3.0, "centre_eV": -2.9, "lower_mark_eV": -4.6, "upper_mark_eV": -1.1}}, "states_at_the_fermi_level_per_eV_per_atom": 0.57, "mean_states_per_eV_per_atom_in_ranges_from_the_fermi_level": {"−1.5 to 0 eV": 0.62, "−0.3 to 0 eV": 0.6, "0 to 0.3 eV": 0.62, "0 to 1.5 eV": 0.75}, "shares_at_the_fermi_level_percent": {"Y 4d": 30, "Ru 4d": 24, "Nb 4d": 24, "Si 3p": 12, "the rest": 9}, "states_at_the_fermi_level_per_eV_per_atom_of_its_element": {"Y 4d": 0.51, "Nb 4d": 0.81, "Ru 4d": 0.83, "Si 3p": 0.21}}, "structure": {"cell": {"a": 3.97, "c": 7.506}, "sites": [["Y", "2g", 0, 0.5, 0.3474], ["Nb", "1a", 0, 0, 0], ["Ru", "1b", 0.5, 0.5, 0], ["Si", "2g", 0, 0.5, 0.7753]], "relaxed_in": "r²SCAN", "starting_structure": "a calculated one from the Open Quantum Materials Database"}, "ground_state": {"method": "r²SCAN", "program": "our DFT code", "energy_above_hull_meV_per_atom": 84, "magnetic_order": "antiferromagnetic"}, "notes_on_the_results": {"notes": ["Within 1.5 eV of the Fermi level the density of states, per eV and atom and averaged over about 0.1 eV, is highest (1.11) at +0.90 eV. Within 1.5 eV of the Fermi level it is lowest (0.38) at −1.10 eV."]}, "run_times": {"this_property": ["Our DFT code, r²SCAN single point with density of states (12 atoms, 243 k-points, 1,445-point k-mesh for the density of states, spin-polarised): 47 s on 16 vCPUs (AMD EPYC)."]}}